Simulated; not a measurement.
{"series": "Interstitial F, in a stack of amorphous SiO₂ between Mo(110) electrodes with 1.8 more O per nm², by its depth", "what_changes": "its depth", "about": "These values are gathered from the members' own records, and the series may have further members that aren't given here. A pair of members is compared in the methods that have both. The methods disagree on it if two put it in opposite orders, each by more than any stated margin, and it's otherwise too close to tell if one is within that margin. Signs are counted likewise. A percentage is null where the mean size is within the margin. Agreement between methods doesn't show that they're right.", "quantities": [{"quantity": "the formation energy at the electrode's Fermi level, with atoms from their elements, in eV"}, {"quantity": "the shift of the electron barrier at the nearer interface, in eV", "methods_and_checks": ["Plane-wave PAW DFT, with waves that fade out about a cutoff of 510 eV and end at 561, a shifted 2×2×1 k-mesh and 0.2 eV of Gaussian smearing, extrapolated to none. The meta-GGA r²SCAN relaxed all the atoms, and so did the screened hybrid HSE06 for a defect that was put over 3.5 Å into the oxide. The other values, with the meta-GGA LAK's and the GGA PBEsol's, are single points on r²SCAN's structures. Each functional's last run had a search for lower electronic states, and a free spin unless a note says otherwise. A hybrid gives the oxide the widest gap of these, and is the least suited to the metal. Against 10 measured barriers for electrons, in stacks with stoichiometric interfaces, HSE06 was 1.34 eV off on average (42% of their size), mostly too low. That failed our check, as it did no better between like cases than predicting no change. Against 8 measured barriers for electrons, in stacks with oxidised interfaces, HSE06 was 0.80 eV off on average (25% of their size), mostly too low. That failed our check, as it did no better between like cases than predicting no change. A defect's shift of the barrier had the measured sign in 9 of 9 cases in HSE06, as a median over sites, though 7 of those medians were under 0.1 eV. No formation energy or size of a shift was checked. The members also differ in their sites' own bonding. The cell is neutral, so any charge on the defect comes from the electrodes, whose Fermi level sets it. Every value is for this cell's 8.9 × 10¹³ defects per cm², with no correction to a lone defect. Inside the oxide that density favours smaller charges, lowers a positive defect's levels and raises a negative one's. No value has vibrations or temperature. "], "members": [{"member": "2.8 Å inside the electrode from interface 1", "note": "In r²SCAN the bonding also changed over 5 Å from the defect (Mo7–O154), which is particular to this model, and the bands' shifts include that dipole. ", "HSE06": -0.08, "LAK": -0.07, "r²SCAN": -0.07, "PBEsol": -0.07}, {"member": "1.7 Å from the electrode's outer plane at interface 1", "note": "In r²SCAN the bonding also changed over 5 Å from the defect (Mo7–O154 and Mo11–O122), which is particular to this model, and the bands' shifts include that dipole. ", "HSE06": 0.03, "LAK": 0.03, "r²SCAN": 0.02, "PBEsol": 0.01}], "agreement": {"margin": 0.02, "all methods": {"on_each_member's_sign": {"agree": 1, "disagree": 0, "too_close_to_tell": 1}, "on_each_pair's_order": {"agree": 1, "disagree": 0}}, "LAK against HSE06": {"on_each_member's_sign": {"agree": 2, "disagree": 0}, "on_each_pair's_order": {"agree": 1, "disagree": 0}, "mean_difference": 0.005, "mean_absolute_difference_as_percent_of_the_mean_size": 9.1, "mean_absolute_difference_in_changes_between_members_as_percent_of_their_mean_size": 9.1}, "r²SCAN against HSE06": {"on_each_member's_sign": {"agree": 1, "disagree": 0, "too_close_to_tell": 1}, "on_each_pair's_order": {"agree": 1, "disagree": 0}, "mean_difference": 0.0, "mean_absolute_difference_as_percent_of_the_mean_size": 18.2, "mean_absolute_difference_in_changes_between_members_as_percent_of_their_mean_size": 18.2}, "PBEsol against HSE06": {"on_each_member's_sign": {"agree": 1, "disagree": 0, "too_close_to_tell": 1}, "on_each_pair's_order": {"agree": 1, "disagree": 0}, "mean_difference": -0.005, "mean_absolute_difference_as_percent_of_the_mean_size": 27.3, "mean_absolute_difference_in_changes_between_members_as_percent_of_their_mean_size": 27.3}}}]}